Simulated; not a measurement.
{"film": "amorphous In–Ga oxide (In:Ga = 1:2)", "defect": "an oxygen vacancy", "method": "Plane-wave PAW DFT in VASP 6.6.1, with the potentials In_d, Ga_d_GW, Zn, O and H, at 450 eV, in a periodic amorphous cell of about 72 metal atoms, made self-consistent at the one k-point (¼, ¼, ¼). Each run begins with a rough one in PBEsol, which in a charged cell gives a BRMIX warning, as it starts from neutral atoms. Every run is a single point at a structure that r²SCAN relaxed in our DFT code, in a cell that a learned potential had quenched. A defect's structure is a minimum from a search about one site. It needn't be the lowest there, nor its charge the stable one. The cell has one defect for about 100 O, and a uniform background cancels any charge. Its O are matched to the perfect film's by the least movement, which also names any vacant site, and a distance from the defect is from the nearest of that site and its H. The O K edge is the absorption of X-rays by one O's 1s electron, in the dipole approximation, as the mean of three polarisations. The cell is made self-consistent, without spin, with a whole 1s electron or half of one taken from that O and from the cell, in the meta-GGA r²SCAN or LAK. With that density held, the empty levels are found at four special k-points. A line's energy is its level, plus the cost in total energy of the whole hole in the same functional, plus one constant for each method, which puts crystalline ZnO's highest peak at 537.6 eV, the median of seven published spectra, which span 1.1 eV. Lines are Gaussians, 1 eV wide at half height, and there are no vibrations or excitations of a second electron. Everything is for 528 to 548 eV. The edge is where the cross-section first reaches 0.25 Mb, the mean energy is weighted by it, and a peak is a maximum that stands out by 3% of the highest. An initial-state shift is the depth of r²SCAN's 1s level with no hole, less the mean in the perfect cell. For that, the levels of the half of the atoms that lie furthest from the defect are aligned with the perfect cell's. The O is the hydroxyl's, or at a vacancy the one within 4 Å whose level the vacancy changes most, up or down. It's compared with the O at the same site of the perfect film. A film's spectrum would be the mean over all its O. The initial-state shifts aren't corrected for the charged defect's periodic images or background. In, Ga and Zn count as bonded to O within 2.65, 2.35 and 2.5 Å, and to H within 2.45, 2.2 and 2.25, and H to O within 1.3.", "film's_making": "The film is modelled by 8 cubic, periodic and stoichiometric cells of 180 atoms, with no surface and no hydrogen of their own. A learned potential cooled each from a melt, at 10 K/ps from 1,900 to 700 K, at no pressure. r²SCAN relaxed the cells to zero pressure, though a cube keeps a shear stress of about 1 GPa, and aged them: it put a vacancy (neutral, and +2) or a proton at each O, or a hydride beside each metal atom, relaxed, undid that and relaxed again, and kept any form that was over 0.04 eV lower with no O–O or metal–metal bond. A wider search can still find lower ones. A sputtered or ALD film isn't made so, and its structure may differ.", "known_errors": "At three sites in r²SCAN with a whole hole, a 3×3×3 mesh in place of the four k-points changed the cross-section by 1% on average, and moved the edge and peaks by at most 0.1 eV, though a faint peak can come or go. No larger cell was tried, and no second code has repeated a spectrum.", "lab_check": "Six measured peaks of crystalline β-Ga₂O₃, In₂O₃ and Mg(OH)₂ were compared with our nearest ones. On the scale that we had fixed beforehand, from the highest peaks of ZnO and MgO, r²SCAN's with a whole hole were 1.0 eV off on average, or 30% of the peaks' spacing, which misses our bar of 15%. That matched different peaks of MgO, so after seeing the spectra we set the scale here on ZnO alone. On it the miss is 0.5 eV (15%) with a whole hole in either functional, which is no fresh test. Half a hole does as well on the oxides, but gives no separate first peak in the hydroxide. The heights weren't checked, and we found no measured spectrum of a film like these or of a defect.", "series": "O K edges: oxygen vacancies in amorphous In–Ga oxide (In:Ga = 1:2)", "cell": {"name": "cell 7, site 131", "atoms_with_no_defect": "In24 Ga48 O108", "side_Å": 13.11, "film's_density_g/cm³": 5.82}, "charge": "+2", "metals_about_the_vacant_site_in_the_perfect_film": "InGa2", "atoms_within_4_Å_of_the_defect_or_described_below,_by_their_numbers_in_this_cell,_xyz_in_Å": "the vacant site: 0.00 0.00 0.00; O 164: 1.52 -0.25 0.70; Ga 43: 1.15 -0.86 -1.07; In 15: 0.30 1.28 1.58; O 170: -1.56 0.14 1.84; O 140: -0.28 -1.82 -1.78; Ga 63: -2.31 -1.06 0.55; O 133: -1.17 1.40 -1.90; O 166: -1.17 -2.44 0.68; O 107: 1.45 0.45 -2.36; O 111: -1.46 2.48 0.92; O 146: -2.84 -0.64 -1.13; Ga 38: 0.47 2.02 -2.41; In 3: -1.59 -0.45 -2.88; O 127: 2.38 -2.19 -0.97; O 79: 1.77 2.67 1.50; Ga 65: 3.45 -0.15 0.95; O 118: 1.01 3.28 -1.22; Ga 25: -3.03 1.45 1.60; Ga 60: -0.39 -3.08 2.18; O 100: 0.50 0.75 3.73; O 136: 3.69 1.11 -0.42; In 0: -2.42 2.86 -1.11", "about_this_form": ["The film doesn't go back once this defect is undone, so its changes include a lasting rearrangement."], "O": "atom 164", "is": "the most changed O within 4 Å", "neighbours_(and_how_many_O_each_metal_has)": "Ga at 1.91 Å (4 O), Ga at 1.95 Å (4 O), In at 2.15 Å (5 O)", "from_the_defect_Å": 1.7, "in_the_perfect_film": "Ga at 1.82 Å (4 O), Ga at 1.84 Å (4 O), In at 2.52 Å (6 O)", "moved_from_there_Å": 1.32, "initial-state_shift_in_r²SCAN_eV": 0.77, "of_which_the_change_from_the_perfect_film_eV": 0.9, "absorption_in_the_perfect_film": {"cross-section_in_Mb_at_every_0.5_eV_from_528_eV": {"r²SCAN, whole hole": "0.00 0.00 0.00 0.00 0.00 0.01 0.03 0.10 0.21 0.42 0.70 0.90 0.92 0.86 0.75 0.71 0.88 1.16 1.16 1.04 0.92 0.75 0.61 0.54 0.46 0.40 0.35 0.32 0.32 0.33 0.32 0.34 0.34 0.29 0.25 0.26 0.28 0.28 0.26 0.26 0.26", "r²SCAN, half a hole": "0.00 0.00 0.00 0.00 0.00 0.02 0.05 0.12 0.22 0.37 0.54 0.65 0.74 0.81 0.81 0.77 0.95 1.16 1.23 1.33 1.32 1.12 0.94 0.79 0.67 0.57 0.47 0.44 0.44 0.43 0.42 0.42 0.39 0.33 0.31 0.33 0.31 0.29 0.28 0.27 0.29", "LAK, whole hole": "0.00 0.00 0.00 0.00 0.00 0.01 0.04 0.11 0.22 0.42 0.69 0.88 0.89 0.85 0.75 0.75 0.94 1.15 1.07 0.97 0.89 0.72 0.58 0.51 0.44 0.38 0.34 0.31 0.32 0.33 0.32 0.33 0.33 0.29 0.24 0.25 0.27 0.27 0.26 0.25 0.26"}, "peaks_in_eV_(and_Mb)": {"r²SCAN, whole hole": "533.7 (0.93), 536.7 (1.20)", "r²SCAN, half a hole": "534.7 (0.83), 537.7 (1.35)", "LAK, whole hole": "533.8 (0.90), 536.6 (1.16)"}, "edge_eV": {"r²SCAN, whole hole": 532.12, "r²SCAN, half a hole": 532.11, "LAK, whole hole": 532.11}, "mean_energy_eV": {"r²SCAN, whole hole": 538.15, "r²SCAN, half a hole": 538.55, "LAK, whole hole": 538.11}}, "absorption_with_the_defect": {"cross-section_in_Mb_at_every_0.5_eV_from_528_eV": {"r²SCAN, whole hole": "0.00 0.00 0.00 0.00 0.00 0.00 0.01 0.06 0.19 0.60 1.17 1.27 1.10 0.98 0.80 0.64 0.65 0.73 0.82 0.80 0.71 0.60 0.46 0.37 0.32 0.33 0.38 0.42 0.44 0.43 0.46 0.45 0.44 0.45 0.45 0.39 0.38 0.39 0.39 0.37 0.35", "r²SCAN, half a hole": "0.00 0.00 0.00 0.00 0.00 0.01 0.03 0.08 0.21 0.47 0.82 1.02 1.14 1.22 1.13 0.92 0.83 0.87 0.92 0.96 0.97 0.78 0.60 0.48 0.44 0.48 0.50 0.52 0.52 0.54 0.53 0.51 0.52 0.54 0.48 0.44 0.45 0.45 0.45 0.42 0.38", "LAK, whole hole": "0.00 0.00 0.00 0.00 0.00 0.00 0.02 0.06 0.23 0.71 1.24 1.23 1.06 0.94 0.76 0.63 0.64 0.73 0.80 0.74 0.64 0.54 0.42 0.34 0.30 0.32 0.37 0.42 0.45 0.44 0.46 0.46 0.44 0.45 0.43 0.37 0.36 0.38 0.38 0.36 0.34"}, "peaks_in_eV_(and_Mb)": {"r²SCAN, whole hole": "533.3 (1.30), 537.2 (0.83), 543.2 (0.46)", "r²SCAN, half a hole": "534.5 (1.23), 537.8 (0.99), 542.7 (0.54)", "LAK, whole hole": "533.2 (1.30), 537.0 (0.81), 543.2 (0.46)"}, "edge_eV": {"r²SCAN, whole hole": 532.11, "r²SCAN, half a hole": 532.1, "LAK, whole hole": 532.03}, "mean_energy_eV": {"r²SCAN, whole hole": 538.48, "r²SCAN, half a hole": 538.73, "LAK, whole hole": 538.4}}, "change_from_the_perfect_film_eV": {"edge": {"r²SCAN, whole hole": -0.01, "r²SCAN, half a hole": 0.0, "LAK, whole hole": -0.08}, "mean energy": {"r²SCAN, whole hole": 0.33, "r²SCAN, half a hole": 0.18, "LAK, whole hole": 0.29}}, "run_times": ["r²SCAN ground state, with core levels and field gradients, in VASP, 2 runs (179 to 180 atoms): 566 to 812 s each on 16 vCPUs (AMD EPYC, Intel Xeon).", "r²SCAN single point with a core hole, and its absorption at that density, in VASP, 2 runs (179 to 180 atoms): 3,147 to 3,832 s each on 16 vCPUs (AMD EPYC, Intel Xeon).", "r²SCAN single point with half a core hole, and its absorption at that density, in VASP, 2 runs (179 to 180 atoms): 2,879 to 3,379 s each on 16 vCPUs (AMD EPYC).", "LAK single point with a core hole, and its absorption at that density, in VASP, 2 runs (179 to 180 atoms): 2,788 to 3,899 s each on 16 vCPUs (AMD EPYC).", "LAK ground state, with core levels and field gradients, in VASP, 2 runs (179 to 180 atoms): 935 to 946 s each on 16 vCPUs (AMD EPYC, Intel Xeon)."]}